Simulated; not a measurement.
{"formula": "V5S8", "space_group": "C2/m", "property": "phonon spectrum", "method": {"name": "harmonic phonons by finite displacements in r²SCAN", "program": "The DFT code for the forces and phonopy 4.13 for the interpolation, with our own scripts for the force constants and sums", "known_error": "In our tests of r²SCAN on magnetic insulators, mostly with a U, the highest optical frequency at Γ, without any longitudinal shift, was typically 1% from the measured one and at worst 35% (17 crystals), and the entropy, which lacks the spins' part, up to 22% too low (4)."}, "notes": ["The force constants are from frozen waves at 8 distinct wavevectors, on a superlattice that is at least 13 Å across.", "Its magnetic state has less symmetry than its space group, as has any distortion that comes with it, which can split modes, and where it makes two kinds of one named point, the softer is listed.", "The sums over the modes are given whether or not the crystal survives to each temperature, and leave out anharmonicity, thermal expansion and the spins' part.", "An instability between the calculated wavevectors could be missed, as could a weak one to a uniform strain.", "The Debye temperature is that of a Debye spectrum with the same mean frequency, and can lie far from the usual one, which rests on the sound waves.", "The dispersion's lines are in the reciprocal axes of the conventional cell, and run from Γ up to the wave that doubles the primitive cell. A point with * is interpolated, which is least sure for the lowest branches, and can make a real mode imaginary. The moments make some equivalent directions unlike. Each line is only one of those, and its indices don't say which. Without the LO–TO splitting, its longitudinal modes may be too low at ζ = 0, and any interpolated point is less sure.", "Wavevectors q are in the reciprocal axes of the conventional cell.", "The remaining notes are on the crystal's structure and ground state.", "r²SCAN can choose the wrong magnetic order, or give one to a crystal that really has none."], "caution": "Some of these results are doubtful; see the notes after them.", "values": {"has_imaginary_modes": false, "highest_frequency_cm-1": 437, "optical_frequencies_at_gamma_cm-1": [137, 142, 150, 154, 162, 172, 184, 194, 204, 220, 223, 225, 246, 249, 255, 259, 261, 265, 273, 279, 283, 284, 291, 295, 311, 323, 323, 333, 338, 340, 344, 346, 349, 351, 407, 433], "frequencies_at_zone_boundary_cm-1": {"q = (1/2, 1/2, 1/2)": [68, 85, 120, 126, 129, 142, 156, 162, 170, 179, 181, 190, 214, 217, 225, 239, 253, 254, 260, 270, 273, 275, 284, 294, 295, 297, 304, 316, 320, 321, 329, 331, 333, 334, 339, 343, 345, 405, 421], "q = (1, 0, 1/2)": [71, 78, 116, 134, 143, 149, 155, 155, 158, 160, 191, 211, 215, 222, 228, 237, 255, 257, 265, 265, 267, 271, 275, 281, 286, 287, 304, 317, 320, 324, 326, 330, 335, 342, 351, 353, 354, 408, 437], "q = (1, 0, 0)": [88, 103, 127, 129, 134, 146, 149, 159, 168, 177, 183, 190, 206, 221, 232, 238, 245, 258, 259, 265, 282, 285, 290, 292, 303, 305, 306, 313, 318, 319, 324, 325, 328, 331, 333, 346, 355, 403, 420], "q = (0, 0, 1/2)": [89, 96, 106, 118, 140, 140, 157, 169, 178, 179, 188, 198, 201, 214, 240, 240, 252, 257, 260, 269, 269, 282, 289, 292, 294, 295, 308, 309, 315, 321, 324, 333, 336, 341, 341, 344, 347, 400, 420], "q = (1/2, 1/2, 0)": [94, 106, 116, 120, 127, 146, 150, 162, 168, 173, 177, 192, 214, 217, 236, 240, 251, 255, 259, 264, 277, 279, 283, 286, 296, 296, 303, 313, 318, 319, 322, 325, 329, 338, 340, 349, 349, 407, 423]}, "dispersion_cm-1": {"(ζ, 0, 0)": {"ζ = 0": [0, 0, 0, 137, 142, 150, 154, 162, 172, 184, 194, 204, 220, 223, 225, 246, 249, 255, 259, 261, 265, 273, 279, 283, 284, 291, 295, 311, 323, 323, 333, 338, 340, 344, 346, 349, 351, 407, 433], "ζ = 1/2*": [65, 71, 107, 139, 140, 143, 155, 161, 169, 173, 195, 204, 213, 222, 228, 242, 247, 257, 259, 264, 267, 271, 285, 285, 296, 299, 303, 305, 318, 321, 325, 331, 333, 339, 346, 348, 360, 405, 429], "ζ = 1": [88, 103, 127, 129, 134, 146, 149, 159, 168, 177, 183, 190, 206, 221, 232, 238, 245, 258, 259, 265, 282, 285, 290, 292, 303, 305, 306, 313, 318, 319, 324, 325, 328, 331, 333, 346, 355, 403, 420]}, "(0, ζ, 0)": {"ζ = 0": [0, 0, 0, 137, 142, 150, 154, 162, 172, 184, 194, 204, 220, 223, 225, 246, 249, 255, 259, 261, 265, 273, 279, 283, 284, 291, 295, 311, 323, 323, 333, 338, 340, 344, 346, 349, 351, 407, 433], "ζ = 1/2*": [77, 97, 119, 124, 136, 138, 152, 159, 168, 172, 187, 196, 209, 215, 225, 240, 249, 259, 263, 265, 277, 278, 281, 287, 293, 298, 308, 314, 319, 321, 328, 329, 334, 337, 341, 344, 347, 406, 421], "ζ = 1": [88, 103, 127, 129, 134, 146, 149, 159, 168, 177, 183, 190, 206, 221, 232, 238, 245, 258, 259, 265, 282, 285, 290, 292, 303, 305, 306, 313, 318, 319, 324, 325, 328, 331, 333, 346, 355, 403, 420]}, "(0, 0, ζ)": {"ζ = 0": [0, 0, 0, 137, 142, 150, 154, 162, 172, 184, 194, 204, 220, 223, 225, 246, 249, 255, 259, 261, 265, 273, 279, 283, 284, 291, 295, 311, 323, 323, 333, 338, 340, 344, 346, 349, 351, 407, 433], "ζ = 1/4*": [50, 55, 89, 134, 141, 145, 151, 160, 169, 186, 194, 202, 212, 219, 230, 246, 253, 259, 261, 265, 267, 270, 284, 285, 291, 295, 303, 305, 319, 323, 330, 331, 338, 342, 345, 345, 353, 404, 427], "ζ = 1/2": [89, 96, 106, 118, 140, 140, 157, 169, 178, 179, 188, 198, 201, 214, 240, 240, 252, 257, 260, 269, 269, 282, 289, 292, 294, 295, 308, 309, 315, 321, 324, 333, 336, 341, 341, 344, 347, 400, 420]}}, "density_of_states": {"bin_width_cm-1": 25, "percent_of_modes": [0, 0, 1, 3, 4, 7, 8, 6, 7, 6, 12, 12, 12, 16, 2, 0, 4, 1]}, "mean_frequency_cm-1": 252, "mean_frequency_by_element_cm-1": {"V": 220, "S": 272}, "debye_temperature_of_the_mean_frequency_K": 483, "widest_gap_cm-1": 40, "branch_groups": [{"branches": 37, "range_cm-1": [0, 360], "kinetic_energy_percent": {"S": 62, "V": 38}}, {"branches": 1, "range_cm-1": [400, 408], "kinetic_energy_percent": {"S": 63, "V": 37}}, {"branches": 1, "range_cm-1": [419, 437], "kinetic_energy_percent": {"S": 60, "V": 40}}], "zero_point_energy_meV_per_atom": 46.8, "vibrational_free_energy_meV_per_atom": {"50 K": 47, "100 K": 45, "200 K": 34, "298 K": 14, "600 K": -87, "1000 K": -280}, "vibrational_entropy_J_per_K_mol_atoms": {"50 K": 1.0, "100 K": 5.2, "200 K": 15.4, "298 K": 23.6, "600 K": 39.8, "1000 K": 52.3}, "isochoric_heat_capacity_J_per_K_mol_atoms": {"50 K": 2.8, "100 K": 10.1, "200 K": 18.9, "298 K": 21.9, "600 K": 24.1, "1000 K": 24.6}, "isochoric_specific_heat_at_298_K_J_per_g_K": 0.556, "mean_on_site_force_constant_N_per_m": {"V": 170, "S": 151}, "rms_displacement_along_one_axis_at_298_K_Å": {"V": 0.077, "S": 0.077}, "rms_displacement_along_one_axis_at_0_K_Å": {"V": 0.043, "S": 0.047}, "rms_displacement_by_axis_at_298_K_Å": {"V": {"a": 0.079, "b": 0.076, "c": 0.076}, "S": {"a": 0.079, "b": 0.076, "c": 0.078}}}, "structure": {"cell": {"a": 11.388, "b": 6.846, "c": 8.058, "beta": 134.02}, "sites": [["V", "2a", 0, 0, 0], ["V", "4h", 0, 0.2804, 0.5], ["V", "4i", 0.2778, 0, 0.0352], ["S", "4i", 0.0141, 0, 0.3186], ["S", "4i", 0.4435, 0, 0.6577], ["S", "8j", 0.21, 0.2457, 0.1675]], "relaxed_in": "r²SCAN", "starting_structure": "a calculated one from the Materials Project"}, "ground_state": {"method": "r²SCAN", "program": "dft", "energy_above_hull_meV_per_atom": 0, "magnetic_order": "antiferromagnetic"}, "notes_on_the_results": {"notes": ["With so small a gap the electrons are smeared by 0.15 eV, as a metal's are, which can put some of them across it.", "The band gap in r²SCAN is too small for Born charges, so the LO–TO splitting is left out near Γ, and the top of each band of modes may be too low. So may the highest frequency, and any gap between the bands may be too wide or not be real.", "The zone's boundary is listed only where a wave doubles the cell. The softest mode there has 54% of its kinetic energy on V and 46% on S.", "The forces are those of its calculated antiferromagnetic order at 0 K.", "The remaining notes are on the crystal's structure and ground state.", "Only estimates put some other structures of this formula higher, so one may still be lower. They rest partly on a stored DFT result in the DFT code's r²SCAN+rVV10, shifted by a fit to the scale of the DFT code's r²SCAN, and partly on a structure that a learned potential relaxed, and DFT didn't.", "In its magnetic order, a distortion strains the crystal by up to 0.9% and shifts atoms by up to 0.07 Å, which is averaged out in the structure that is given.", "Calculated moments can open a gap as narrow as this crystal's in one that is really a metal, as r²SCAN's do in TaSe₂, though a real gap may also be wider."]}, "run_times": {"this_property": ["r²SCAN single point, 190 runs (spin-polarised): from 63 s (26 atoms, 108 k-points) to 12 min (52 atoms, 54 k-points) on 16 vCPUs, summing to 15 h.", "phonopy, phonon spectrum and thermal properties from given force constants (13 atoms): 2 s on 4 vCPUs (Intel Xeon).", "phonopy, phonon density of states from given force constants (13 atoms): 2 s on 4 vCPUs (Intel Xeon).", "phonopy, phonon dispersion from given force constants (13 atoms): 1 s on 4 vCPUs (Intel Xeon).", "Together these used 245 vCPU-hours."]}}